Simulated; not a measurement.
{"formula": "TlCuHfS3", "space_group": "Cmcm", "property": "surface energy and band edges", "of": {"face": "(0 2 1)", "terminations": ["Cu, with S at 0.23 Å beneath it as cut", "S, with Hf at 1.11 Å beneath it as cut"]}, "method": {"name": "r²SCAN on a slab, with HSE06 for the band edges that are marked so", "program": "dft", "known_error": "In our tests on ten faces, ionisation energies were on average 0.4 eV off in HSE06 and 0.8 in r²SCAN, and up to 1.1 and 1.7 too low (MgO), and seven faces' affinities 0.3 and 0.4 eV off on average, and up to 0.9 and 1.2; the surface energy is untested."}, "notes": ["The cut isn't flat, but goes round some atoms.", "The slab's two sides differ, so its energy and stress are their means, and any pair of numbers is in the order of the terminations.", "The slab is bare and stoichiometric. A learned potential (PET-OMat) chose its cut and starting positions, from which r²SCAN relaxed it, with its middle held. A reconstruction may have been missed.", "The remaining notes are on the crystal's structure and ground state.", "r²SCAN puts Cu's and Ag's filled d levels too high, so such a compound's gap is typically 0.6 to 1.1 eV too narrow, and can close."], "structure": {"cell": {"a": 3.704, "b": 14.248, "c": 9.76}, "sites": [["Tl", "4c", 0, 0.2578, 0.25], ["Cu", "4c", 0, 0.5398, 0.25], ["Hf", "4a", 0, 0, 0], ["S", "4c", 0, 0.9409, 0.25], ["S", "8f", 0, 0.3795, 0.5486]], "relaxed_in": "r²SCAN", "starting_structure": "a calculated one from the Materials Project", "slab": {"atoms": 36, "thickness_A": 17.3, "surface_cell": {"a": 3.7, "b": 12.22, "gamma": 81.3}}}, "values": {"mean_surface_energy_J_per_m2": 0.39, "ionisation_energy_eV": [4.63, 5.37], "electron_affinity_eV": [3.57, 4.32], "ionisation_energy_hse06_eV": [5.1, 5.86], "electron_affinity_hse06_eV": [3.34, 4.11], "mean_tensile_surface_stress_averaged_over_directions_N_per_m": 0.1, "outer_atoms_move_out_from_slab_middle_A": [{"Cu": -0.26}, {"S": -0.06}]}, "ground_state": {"method": "r²SCAN", "program": "dft", "energy_above_hull_meV_per_atom": 0, "magnetic_order": "none"}, "notes_on_the_results": {"notes": ["The cut breaks 15.6 Tl–S (3.33 to 3.39 Å), 2.2 Cu–S (2.28 Å) and 2.2 Hf–S (2.58 Å) bonds per nm², besides 8.9 Tl–Cu (3.62 Å) and 4.5 Cu–Hf (3.12 Å) contacts, for the two new faces together.", "The values leave out spin–orbit coupling, which takes the crystal's gap from 1.05 to 1.04 eV, and can move both band edges."]}, "run_times": {"this_property": ["The learned potential PET-OMat, first guess at the structure, which DFT may not use (12 atoms): 10 s on 4 vCPUs (AMD EPYC).", "The learned potential PET-OMat, screening and relaxations of candidate slabs, 3 runs (at most 128 atoms): from 72 s (1 face) to 5.2 min (15 faces) on 16 vCPUs, summing to 7.8 min.", "r²SCAN relaxation in a fixed cell, 2 runs (24 atoms, 10 k-points, cell with vacuum, 5 steps): 23 to 38 s each on 16 vCPUs.", "r²SCAN single point, 4 runs: from 16 s (12 atoms, 72 k-points) to 28 s (24 atoms, 18 k-points, cell with vacuum) on 4 vCPUs (Intel Xeon), summing to 87 s.", "r²SCAN relaxation in a fixed cell, 6 runs (cell with vacuum): from 21 s (36 atoms, 10 k-points, 4 steps) to 71 s (60 atoms, 12 k-points, 7 steps) on 16 vCPUs (AMD EPYC), summing to 3.6 min.", "r²SCAN single point, 8 runs: from 15 s (36 atoms, 18 k-points, cell with vacuum) to 1.9 min (36 atoms, 75 k-points, cell with vacuum) on 16 vCPUs (AMD EPYC), summing to 5.4 min.", "r²SCAN single point, 7 runs: from 15 s (12 atoms, 60 k-points) to 53 s (24 atoms, 12 k-points, cell with vacuum) on 4 vCPUs (AMD EPYC), summing to 3.3 min.", "r²SCAN single point with band energies, 4 runs (cell with vacuum): from 26 s (36 atoms, 24 k-points, bands at 21 k-points) to 1.8 min (60 atoms, 16 k-points, bands at 21 k-points) on 16 vCPUs (AMD EPYC), summing to 4.0 min.", "r²SCAN single point with band energies, 2 runs (12 atoms, bands at 1 k-point): 8 s (48 k-points) and 9 s (81 k-points) on 4 vCPUs (AMD EPYC).", "HSE06 single point with band energies (12 atoms, 81 k-points, bands at 4 k-points): 30 s on 16 vCPUs (AMD EPYC).", "HSE06 single point, 4 runs (cell with vacuum): from 42 s (24 atoms, 4 k-points) to 87 s (36 atoms, 5 k-points) on 16 vCPUs (AMD EPYC), summing to 4.3 min.", "Together these used 7.5 vCPU-hours.", "These runs were for 4 cuts of its faces together."]}}